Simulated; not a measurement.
{"formula": "YScOsO6", "space_group": "P-31c", "property": "band gap", "method": {"name": "HSE06, without phonons or spin–orbit coupling", "program": "dft", "known_error": "In our one test on a magnet of a 4d or 5d metal HSE06's gap was about 2 eV wider than the measured one, and in 44 magnetic insulators of 3d metals it missed by 0.7 eV on average."}, "notes": ["The least direct gap is taken within one spin.", "HSE06 with spin–orbit coupling isn't set up here for magnets.", "Spin–orbit coupling, which is left out, may change this gap.", "The remaining notes are on the crystal's structure and ground state.", "Without a U, r²SCAN can turn an insulating oxide or halide with moments into a metal.", "The magnetic orders were compared without spin–orbit coupling, which is strong on Os, and can change which is lowest.", "r²SCAN can give a metal moments that are too large, or that the real one lacks, and can choose the wrong order."], "caution": "Some of these results are doubtful; see the notes after them.", "structure": {"cell": {"a": 5.239, "c": 9.605}, "sites": [["Y", "2b", 0, 0, 0], ["Sc", "2c", "1/3", "2/3", 0.25], ["Os", "2d", "2/3", "1/3", 0.25], ["O", "12i", 0.0255, 0.3676, 0.638]], "relaxed_in": "r²SCAN", "starting_structure": "a calculated one from the Alexandria database"}, "values": {"band_gap_eV": 0.49, "gap_type": "indirect", "valence_top_at": "M", "conduction_bottom_at": "Γ", "least_direct_gap_eV": 0.6, "least_direct_gap_at": "Γ", "band_gap_with_spin_orbit_eV": null}, "ground_state": {"method": "r²SCAN", "program": "dft", "energy_above_hull_meV_per_atom": 44, "band_gap_eV": 0.0, "band_gap_with_spin_orbit_eV": 0.0, "magnetic_order": "ferromagnetic"}, "notes_on_the_results": {"notes": ["Both edges belong to the majority spin.", "HSE06 can hold up moments and open a false gap in a compound of a 4d or 5d metal that is really a metal, as many ruthenates and molybdates are.", "The remaining notes are on the crystal's structure and ground state.", "The Os ions lie on a symmetry axis and, by a rough count from the net moment, may have their d level partly filled. Uniform strains that split it led to no clearly lower state, but no run started from a Jahn–Teller distortion that alternates from ion to ion. So r²SCAN could have missed a gap that needs such a distortion, or an order of the orbitals or charges."]}, "run_times": {"this_property": ["HSE06 single point with band energies, 3 runs (18 atoms, 75 k-points, spin-polarised): from 93 s (bands at 3 k-points) to 2.2 min (bands at 9 k-points) on 16 vCPUs (Intel Xeon), summing to 5.6 min.", "PBEsol+U single point, 6 runs (18 atoms, 12 k-points, spin-polarised): 6 to 13 s each on 4 vCPUs (Intel Xeon), summing to 60 s.", "PBEsol+U search for the lowest filling of the orbitals (18 atoms, 12 k-points, spin-polarised, light settings): 2.3 min on 4 vCPUs (Intel Xeon).", "Together these used 1.7 vCPU-hours."]}}